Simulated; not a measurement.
{"material": "amorphous Hf₀.₈Si₀.₂O₁.₄₅N₀.₃₆ on monolayer MoTe₂", "family": "amorphous insulators on monolayer channels", "design": {"channel": "MoTe2", "host": "Hf", "guest": "Si", "share": 0.2, "nitrogen": 0.2}, "what": "one periodic stack of amorphous Hf₀.₈Si₀.₂O₁.₄₅N₀.₃₆ and monolayer MoTe₂, with two interfaces", "formula": "Hf40Mo12H8N18O77Si10Te24", "method": "A stack is periodic, with one perfect trigonal prismatic sheet of 12 formula units between the two faces of a film of the insulator. The film was melted and quenched alone by the learned potential PET-MAD, with every mass set to 25 u, and four hydrogens on each face, which extra anions balance (two H₂O in an oxide). Restraints kept it within 21 Å, the anions apart, and each hydrogen on an anion near its face. That potential, with D3's dispersion, laid the sheet on the film and set the stack's height. Then r²SCAN+rVV10 relaxed its atoms for up to about eight steps at Γ, and r²SCAN at one other k-point lined up the sheet and the film's middle by the potentials at their atoms. The insulator's edges are medians over 6 cells of the glass alone, which PET-MAD quenched and r²SCAN relaxed. They are from PBE0 with 1/ε∞ of exact exchange, in one snapshot of PET-MAD's zero-point and 300 K vibrations. The sheet is cut from the 2H crystal, as r²SCAN+rVV10 relaxes that. Its edges are the free sheet's in HSE06, each moved as spin–orbit coupling moves r²SCAN's. The code is our DFT code, but for the crystal, the spin–orbit shifts and the glass's ε∞, which are VASP's.", "check_against_measurements": {"summary": "This method failed its check, against 20 barriers for holes by photoemission on MoS₂ and WS₂ of one or more layers. A change of insulator was 1.31 eV off (root mean square), where 0.5 was allowed and predicting no change gives 1.28. The values were 1.0 eV off, and the worst, one each of TiO₂ and ZnO, 2.5 eV. Three changes of channel on silica were 0.95 eV off, against 0.57. Six conduction edges by internal photoemission were from 0.4 eV too low to 1.4 eV too high. These figures are from before hydrogen was tethered to the anions in the melt. The channel's gap, which the barrier for electrons subtracts, is unchecked, as are the density, the permittivity and the bonds.", "properties": {}}, "caveats": ["The barriers rest on the dipoles of the film's faces, which the potential and the assumed amount of hydrogen set, and the standard errors leave that out. The potential feels no long-range field, and nothing keeps a film unpolarised. So a stack's barriers are for the film's middle, between faces whose own can differ by 2 eV. An insulator that is grown on a sheet may meet it quite differently, and its screening of the sheet's gap isn't included.", "A stack has a gap if r²SCAN gives it over 0.3 eV at its one k-point. The others are averaged in, and the mean is unsound if they are the majority.", "By our own rule, a cell is partly crystallised if its cations' strongest Bragg peak is over half a perfect crystal's. Glassy ones have 0.15 to 0.4 of it, and some lie between.", "The hybrid's gaps of these glasses can miss those of real films by about 2 eV either way. Silica's is 9.9 eV against a measured 8.9 (Afanas'ev and Stesmans, 2000).", "The quick quench leaves defects in some films, such as molecules of water, or silicon with under four anions."], "this_stack": {"electron_barrier_ev": 1.244, "hole_barrier_ev": 2.672, "r2scan_gap_at_one_k_point_ev": 1.533}, "mean_of_all_stacks": {"electron_barrier_ev": 1.583, "hole_barrier_ev": 2.334, "percent_with_a_gap": 100.0}, "partly_crystallised": false, "strongest_bragg_peak_of_the_cations": 0.252, "closest_pair_across_without_hydrogen": {"atoms": "Te–O", "angstrom": 3.2}, "hydrogens_on_no_anion": 0, "oxygens_with_two_or_more_hydrogens": 0, "silicons_with_under_four_anions": 0, "quench_ps": 14.7, "structure_from_learned_potential": {"lattice_angstrom": [[12.271, 0.0, 0.0], [-6.135, 10.627, 0.0], [0.0, 0.0, 25.24]], "sites_fractional": [["Mo", 0.1977, 0.6791, 0.0665], ["Te", 0.8631, 0.3439, 0.9963], ["Te", 0.8642, 0.3471, 0.1388], ["Mo", 0.3637, 0.0134, 0.0677], ["Te", 0.0311, 0.6797, 0.9953], ["Te", 0.0311, 0.6791, 0.137], ["Mo", 0.1959, 0.1789, 0.0671], ["Te", 0.8633, 0.8467, 0.9964], ["Te", 0.8645, 0.8452, 0.1393], ["Mo", 0.3636, 0.5131, 0.0677], ["Te", 0.0279, 0.1784, 0.997], ["Te", 0.0315, 0.1805, 0.1392], ["Mo", 0.5308, 0.8458, 0.0682], ["Te", 0.197, 0.5112, 0.996], ["Te", 0.1969, 0.5135, 0.1387], ["Mo", 0.532, 0.3461, 0.0682], ["Te", 0.1977, 0.0128, 0.9957], ["Te", 0.1959, 0.013, 0.1383], ["Mo", 0.6978, 0.6796, 0.0674], ["Te", 0.3664, 0.3474, 0.9975], ["Te", 0.3629, 0.3448, 0.1378], ["Mo", 0.8639, 0.0126, 0.0686], ["Te", 0.5303, 0.6795, 0.9967], ["Te", 0.5312, 0.6782, 0.1387], ["Mo", 0.6969, 0.1792, 0.0684], ["Te", 0.3654, 0.847, 0.9965], ["Te", 0.3626, 0.8451, 0.1385], ["Mo", 0.8649, 0.5126, 0.0663], ["Te", 0.5311, 0.1795, 0.997], ["Te", 0.53, 0.1792, 0.1396], ["Mo", 0.0304, 0.8463, 0.0668], ["Te", 0.6966, 0.5121, 0.9962], ["Te", 0.7008, 0.514, 0.1378], ["Mo", 0.0306, 0.3461, 0.0678], ["Te", 0.6971, 0.0124, 0.9973], ["Te", 0.6971, 0.0124, 0.1398], ["N", 0.8979, 0.7114, 0.5824], ["Hf", 0.809, 0.9923, 0.5708], ["O", 0.4229, 0.3613, 0.7317], ["O", 0.247, 0.5356, 0.6621], ["Si", 0.5006, 0.1462, 0.5625], ["Hf", 0.0213, 0.349, 0.5424], ["O", 0.005, 0.8201, 0.7707], ["O", 0.9946, 0.069, 0.6004], ["O", 0.5579, 0.6679, 0.3677], ["Hf", 0.2345, 0.508, 0.4573], ["Hf", 0.4464, 0.743, 0.3306], ["N", 0.9324, 0.1136, 0.7301], ["Hf", 0.3455, 0.7403, 0.7153], ["O", 0.6072, 0.0753, 0.6949], ["O", 0.4494, 0.4787, 0.6141], ["Hf", 0.9765, 0.0473, 0.3287], ["O", 0.3385, 0.1178, 0.7555], ["Hf", 0.569, 0.5733, 0.2954], ["O", 0.9285, 0.4405, 0.5276], ["O", 0.0428, 0.3742, 0.4526], ["Hf", 0.0444, 0.184, 0.6616], ["Si", 0.2591, 0.2406, 0.4751], ["N", 0.9459, 0.923, 0.4029], ["O", 0.4314, 0.7092, 0.553], ["Hf", 0.9925, 0.9011, 0.6202], ["O", 0.2129, 0.2451, 0.8927], ["O", 0.0832, 0.4145, 0.3378], ["N", 0.3794, 0.7936, 0.6414], ["Si", 0.4453, 0.2419, 0.7217], ["O", 0.2483, 0.319, 0.7945], ["Hf", 0.987, 0.9816, 0.7565], ["Hf", 0.5649, 0.6992, 0.76], ["O", 0.4994, 0.6757, 0.2696], ["Si", 0.0724, 0.823, 0.2909], ["N", 0.1867, 0.6545, 0.4479], ["O", 0.1232, 0.9474, 0.5624], ["O", 0.6867, 0.6719, 0.4465], ["Hf", 0.8804, 0.5395, 0.5896], ["O", 0.3591, 0.0153, 0.5733], ["Hf", 0.1453, 0.6229, 0.3669], ["Hf", 0.8699, 0.5831, 0.3207], ["O", 0.0632, 0.5395, 0.6033], ["O", 0.7939, 0.8756, 0.7606], ["O", 0.3461, 0.1812, 0.4582], ["O", 0.5128, 0.2839, 0.5668], ["O", 0.0367, 0.9322, 0.2976], ["O", 0.0799, 0.0807, 0.8187], ["N", 0.4164, 0.8862, 0.4875], ["Si", 0.3375, 0.9934, 0.7794], ["N", 0.7401, 0.1361, 0.7761], ["Hf", 0.072, 0.7495, 0.7097], ["Hf", 0.934, 0.2562, 0.7735], ["Hf", 0.8978, 0.5121, 0.4602], ["Hf", 0.765, 0.418, 0.7063], ["O", 0.2967, 0.3727, 0.4377], ["O", 0.2708, 0.9613, 0.8373], ["O", 0.2204, 0.8968, 0.2656], ["N", 0.5239, 0.077, 0.392], ["O", 0.9749, 0.6949, 0.2587], ["Si", 0.1363, 0.2243, 0.8379], ["O", 0.7447, 0.346, 0.439], ["Hf", 0.4076, 0.0, 0.3267], ["Si", 0.2105, 0.893, 0.5825], ["N", 0.2272, 0.773, 0.5555], ["O", 0.5136, 0.8424, 0.398], ["O", 0.1384, 0.2022, 0.3397], ["O", 0.257, 0.4117, 0.2561], ["O", 0.5069, 0.4545, 0.4955], ["Hf", 0.3673, 0.2961, 0.6077], ["Hf", 0.3898, 0.0408, 0.4468], ["N", 0.3806, 0.6006, 0.7522], ["Hf", 0.8122, 0.7046, 0.508], ["O", 0.2072, 0.8857, 0.4695], ["O", 0.7568, 0.9234, 0.3368], ["Hf", 0.7559, 0.7825, 0.3795], ["N", 0.0631, 0.7486, 0.351], ["O", 0.5345, 0.1602, 0.4987], ["O", 0.9008, 0.7571, 0.6839], ["Hf", 0.9267, 0.0475, 0.4562], ["O", 0.2694, 0.9825, 0.3791], ["O", 0.774, 0.3, 0.6451], ["O", 0.2802, 0.2738, 0.5386], ["Si", 0.6083, 0.139, 0.7545], ["O", 0.7272, 0.4956, 0.6388], ["O", 0.111, 0.1478, 0.4658], ["Hf", 0.0519, 0.47, 0.6787], ["O", 0.1492, 0.6372, 0.722], ["Hf", 0.0798, 0.865, 0.4103], ["Hf", 0.4615, 0.8971, 0.5752], ["O", 0.1471, 0.8496, 0.6433], ["Hf", 0.8024, 0.6955, 0.7559], ["O", 0.9245, 0.103, 0.2655], ["Hf", 0.9347, 0.3233, 0.3827], ["O", 0.6685, 0.6683, 0.8195], ["O", 0.103, 0.356, 0.7256], ["O", 0.2717, 0.8664, 0.7418], ["O", 0.4403, 0.6196, 0.4649], ["Hf", 0.2374, 0.3842, 0.3315], ["N", 0.764, 0.5122, 0.5155], ["O", 0.8012, 0.8608, 0.6248], ["O", 0.5398, 0.4474, 0.2403], ["O", 0.9471, 0.5692, 0.6736], ["O", 0.0703, 0.0195, 0.6867], ["O", 0.9098, 0.1388, 0.3905], ["O", 0.4139, 0.2032, 0.6599], ["O", 0.0127, 0.31, 0.6225], ["Hf", 0.7254, 0.6659, 0.633], ["O", 0.2913, 0.7586, 0.3239], ["N", 0.2183, 0.4804, 0.5366], ["O", 0.7189, 0.9517, 0.4428], ["O", 0.5705, 0.3864, 0.4081], ["O", 0.905, 0.1559, 0.5231], ["O", 0.7576, 0.2094, 0.352], ["O", 0.4848, 0.0334, 0.7866], ["O", 0.4269, 0.4403, 0.3421], ["O", 0.9073, 0.3858, 0.7359], ["N", 0.6482, 0.647, 0.707], ["O", 0.0338, 0.269, 0.8381], ["O", 0.5349, 0.9375, 0.3091], ["Hf", 0.6721, 0.0158, 0.3714], ["O", 0.7715, 0.073, 0.642], ["Si", 0.2537, 0.7853, 0.4877], ["O", 0.8606, 0.9032, 0.5157], ["O", 0.2302, 0.2845, 0.6581], ["Hf", 0.6291, 0.2755, 0.3591], ["O", 0.5552, 0.8494, 0.7367], ["Hf", 0.2538, 0.6269, 0.5928], ["Hf", 0.6044, 0.3578, 0.486], ["Hf", 0.5006, 0.5107, 0.4177], ["N", 0.5956, 0.2683, 0.7387], ["Hf", 0.7337, 0.0018, 0.7234], ["Hf", 0.2962, 0.4277, 0.7186], ["O", 0.7325, 0.4111, 0.3082], ["O", 0.6297, 0.9163, 0.5455], ["Hf", 0.4654, 0.5606, 0.5441], ["O", 0.649, 0.6643, 0.5591], ["N", 0.7555, 0.6579, 0.3278], ["O", 0.4944, 0.1754, 0.3043], ["O", 0.8023, 0.5405, 0.7645], ["Si", 0.6894, 0.1493, 0.6403], ["N", 0.9453, 0.5047, 0.38], ["O", 0.9479, 0.7067, 0.4567], ["O", 0.2953, 0.5679, 0.3725], ["Hf", 0.5415, 0.8215, 0.4738], ["N", 0.5868, 0.0946, 0.5917], ["H", 0.3204, 0.4091, 0.2345], ["H", 0.8406, 0.0612, 0.2515], ["H", 0.5461, 0.3734, 0.2468], ["H", 0.2376, 0.8375, 0.2476], ["H", 0.2073, 0.1705, 0.908], ["H", 0.3193, 0.304, 0.7935], ["H", 0.6356, 0.5935, 0.8409], ["H", 0.1809, 0.925, 0.8374]]}, "structure_after_r2scan": {"lattice_angstrom": [[12.271, 0.0, 0.0], [-6.135, 10.627, 0.0], [0.0, 0.0, 25.24]], "sites_fractional": [["Mo", 0.2494, 0.7722, 0.0682], ["Te", 0.9147, 0.4383, 0.9976], ["Te", 0.9146, 0.4395, 0.1405], ["Mo", 0.4152, 0.1047, 0.0692], ["Te", 0.0816, 0.7721, 0.9973], ["Te", 0.0822, 0.7721, 0.1387], ["Mo", 0.2462, 0.2722, 0.0686], ["Te", 0.9149, 0.9394, 0.9974], ["Te", 0.9143, 0.9375, 0.1404], ["Mo", 0.414, 0.6065, 0.0685], ["Te", 0.079, 0.2721, 0.9982], ["Te", 0.0795, 0.2712, 0.1404], ["Mo", 0.5815, 0.9394, 0.0689], ["Te", 0.2475, 0.6049, 0.9971], ["Te", 0.2485, 0.6063, 0.1407], ["Mo", 0.5815, 0.4392, 0.069], ["Te", 0.2486, 0.1049, 0.9989], ["Te", 0.2478, 0.1062, 0.1404], ["Mo", 0.7486, 0.7718, 0.0683], ["Te", 0.4142, 0.439, 0.9977], ["Te", 0.4135, 0.4395, 0.1391], ["Mo", 0.9134, 0.1046, 0.0692], ["Te", 0.5814, 0.7727, 0.9975], ["Te", 0.5823, 0.7725, 0.1398], ["Mo", 0.7487, 0.2716, 0.069], ["Te", 0.4156, 0.9391, 0.9972], ["Te", 0.4144, 0.9381, 0.1406], ["Mo", 0.9142, 0.6051, 0.0684], ["Te", 0.5818, 0.2721, 0.998], ["Te", 0.582, 0.2718, 0.1399], ["Mo", 0.0811, 0.9389, 0.0687], ["Te", 0.7473, 0.6046, 0.9971], ["Te", 0.7487, 0.606, 0.14], ["Mo", 0.0814, 0.4397, 0.0692], ["Te", 0.748, 0.1052, 0.9975], ["Te", 0.7476, 0.105, 0.1406], ["N", 0.8818, 0.686, 0.5818], ["Hf", 0.7942, 0.9683, 0.571], ["O", 0.4148, 0.3431, 0.7291], ["O", 0.2282, 0.4987, 0.6569], ["Si", 0.4872, 0.1214, 0.5627], ["Hf", 0.0058, 0.3253, 0.543], ["O", 0.9915, 0.8001, 0.7698], ["O", 0.9795, 0.044, 0.601], ["O", 0.5466, 0.6451, 0.3659], ["Hf", 0.2193, 0.4811, 0.4563], ["Hf", 0.4347, 0.7184, 0.3291], ["N", 0.9204, 0.0937, 0.7315], ["Hf", 0.3403, 0.7324, 0.7169], ["O", 0.593, 0.0519, 0.6963], ["O", 0.4398, 0.4557, 0.6148], ["Hf", 0.9639, 0.0274, 0.329], ["O", 0.3276, 0.1003, 0.756], ["Hf", 0.558, 0.5493, 0.2943], ["O", 0.9086, 0.4117, 0.5276], ["O", 0.027, 0.3505, 0.4524], ["Hf", 0.031, 0.1594, 0.6622], ["Si", 0.2488, 0.2188, 0.4754], ["N", 0.9326, 0.9004, 0.4037], ["O", 0.4177, 0.6825, 0.553], ["Hf", 0.9761, 0.8758, 0.6203], ["O", 0.2192, 0.2436, 0.8898], ["O", 0.0708, 0.3922, 0.3395], ["N", 0.3673, 0.7674, 0.6415], ["Si", 0.4358, 0.2221, 0.7216], ["O", 0.241, 0.3058, 0.7916], ["Hf", 0.9776, 0.9641, 0.7591], ["Hf", 0.5495, 0.6759, 0.7613], ["O", 0.4845, 0.6483, 0.2679], ["Si", 0.0576, 0.8, 0.2913], ["N", 0.1711, 0.6284, 0.4479], ["O", 0.1081, 0.9223, 0.5626], ["O", 0.6719, 0.6516, 0.4462], ["Hf", 0.8644, 0.5144, 0.5888], ["O", 0.3449, 0.9904, 0.5733], ["Hf", 0.1336, 0.5996, 0.3667], ["Hf", 0.8565, 0.5575, 0.3188], ["O", 0.0481, 0.5108, 0.601], ["O", 0.7844, 0.8568, 0.7623], ["O", 0.3365, 0.1595, 0.4592], ["O", 0.5002, 0.2595, 0.5665], ["O", 0.0179, 0.9063, 0.2997], ["O", 0.0759, 0.0686, 0.8191], ["N", 0.4019, 0.8586, 0.4871], ["Si", 0.3249, 0.9757, 0.7802], ["N", 0.7292, 0.1161, 0.7768], ["Hf", 0.0567, 0.7244, 0.7088], ["Hf", 0.9242, 0.2378, 0.7742], ["Hf", 0.8837, 0.4868, 0.4597], ["Hf", 0.7543, 0.3967, 0.7066], ["O", 0.2843, 0.3484, 0.4373], ["O", 0.259, 0.9431, 0.8381], ["O", 0.2069, 0.8807, 0.2677], ["N", 0.5086, 0.0487, 0.392], ["O", 0.9613, 0.674, 0.2578], ["Si", 0.134, 0.2137, 0.8373], ["O", 0.7302, 0.3212, 0.4385], ["Hf", 0.3906, 0.9682, 0.3258], ["Si", 0.196, 0.868, 0.5822], ["N", 0.2144, 0.7485, 0.5558], ["O", 0.5023, 0.8152, 0.3977], ["O", 0.1275, 0.1811, 0.3393], ["O", 0.2399, 0.4029, 0.257], ["O", 0.4966, 0.4318, 0.4938], ["Hf", 0.3567, 0.2729, 0.6085], ["Hf", 0.3765, 0.0148, 0.4468], ["N", 0.3673, 0.5831, 0.7474], ["Hf", 0.7985, 0.6816, 0.5071], ["O", 0.1929, 0.8601, 0.4695], ["O", 0.7462, 0.9012, 0.3366], ["Hf", 0.7444, 0.7597, 0.3788], ["N", 0.0488, 0.7236, 0.3504], ["O", 0.5214, 0.1334, 0.499], ["O", 0.8856, 0.7305, 0.683], ["Hf", 0.9148, 0.0254, 0.457], ["O", 0.2555, 0.9577, 0.3796], ["O", 0.7589, 0.2745, 0.6463], ["O", 0.2746, 0.2586, 0.5386], ["Si", 0.5966, 0.118, 0.7556], ["O", 0.7135, 0.4718, 0.6393], ["O", 0.0999, 0.1246, 0.4675], ["Hf", 0.0402, 0.4461, 0.6774], ["O", 0.1422, 0.6183, 0.7181], ["Hf", 0.0667, 0.8412, 0.4097], ["Hf", 0.447, 0.8704, 0.5748], ["O", 0.1339, 0.8258, 0.6434], ["Hf", 0.7908, 0.6774, 0.7555], ["O", 0.9146, 0.0909, 0.268], ["Hf", 0.92, 0.2984, 0.382], ["O", 0.6532, 0.6407, 0.8186], ["O", 0.0906, 0.333, 0.7245], ["O", 0.2578, 0.8492, 0.7422], ["O", 0.4256, 0.5934, 0.4643], ["Hf", 0.2261, 0.3627, 0.3306], ["N", 0.749, 0.4888, 0.5141], ["O", 0.7866, 0.8345, 0.6238], ["O", 0.5666, 0.4377, 0.2413], ["O", 0.9361, 0.5461, 0.6719], ["O", 0.0524, 0.994, 0.6878], ["O", 0.8988, 0.1165, 0.3914], ["O", 0.4055, 0.1799, 0.6599], ["O", 0.9958, 0.2823, 0.6224], ["Hf", 0.7069, 0.6392, 0.6325], ["O", 0.2818, 0.7412, 0.3265], ["N", 0.2037, 0.4541, 0.5356], ["O", 0.7063, 0.9308, 0.4432], ["O", 0.556, 0.3599, 0.4066], ["O", 0.8917, 0.1318, 0.5239], ["O", 0.7421, 0.1831, 0.352], ["O", 0.4716, 0.013, 0.7874], ["O", 0.4146, 0.4165, 0.3407], ["O", 0.897, 0.3658, 0.7356], ["N", 0.6357, 0.6311, 0.7067], ["O", 0.0288, 0.2552, 0.8375], ["O", 0.5234, 0.9115, 0.3089], ["Hf", 0.6577, 0.9908, 0.3714], ["O", 0.7555, 0.0462, 0.6432], ["Si", 0.239, 0.7596, 0.4877], ["O", 0.8463, 0.8799, 0.516], ["O", 0.2167, 0.2569, 0.6576], ["Hf", 0.612, 0.2466, 0.3568], ["O", 0.543, 0.8296, 0.7402], ["Hf", 0.2405, 0.6001, 0.592], ["Hf", 0.59, 0.3312, 0.4845], ["Hf", 0.4902, 0.4878, 0.4162], ["N", 0.5849, 0.248, 0.7398], ["Hf", 0.7225, 0.9809, 0.7254], ["Hf", 0.2844, 0.4079, 0.7149], ["O", 0.7203, 0.3837, 0.307], ["O", 0.6154, 0.8917, 0.5452], ["Hf", 0.4501, 0.5321, 0.5429], ["O", 0.6335, 0.6393, 0.5579], ["N", 0.7413, 0.6291, 0.3298], ["O", 0.4809, 0.1437, 0.3029], ["O", 0.7948, 0.524, 0.7627], ["Si", 0.6741, 0.1236, 0.6413], ["N", 0.9327, 0.482, 0.3797], ["O", 0.9336, 0.6823, 0.4561], ["O", 0.2831, 0.5446, 0.3721], ["Hf", 0.5291, 0.7954, 0.4733], ["N", 0.572, 0.0684, 0.5923], ["H", 0.2968, 0.4185, 0.2279], ["H", 0.8339, 0.0589, 0.2513], ["H", 0.5975, 0.381, 0.2498], ["H", 0.2166, 0.8481, 0.2341], ["H", 0.2223, 0.1737, 0.9059], ["H", 0.3156, 0.2965, 0.7913], ["H", 0.6273, 0.5703, 0.8422], ["H", 0.1686, 0.901, 0.8392]]}, "definitions": "The barrier for holes is the channel's valence edge less the insulator's, and that for electrons is the insulator's conduction edge less the channel's. By our own rule, the glass's valence edge passes over one filled level for every 20 anions, which in oxides usually puts it 0.2 to 0.7 eV under the highest, and with nitrogen can put it further. Its conduction edge passes over up to as many empty levels that are spread over fewer than ten atoms.", "run_times": ["r²SCAN and HSE06 on the channel in our DFT code, 2 runs (3 to 12 atoms): 17 to 235 s each on 16 vCPUs (AMD EPYC, Intel Xeon).", "melt, quench and vibrations of the glass with PET-MAD, 6 runs (99 atoms): 924 to 2,653 s each on 4 vCPUs (AMD EPYC, Intel Xeon).", "r²SCAN relaxation of the glass in our DFT code, 6 runs (99 atoms): 152 to 981 s each on 16 vCPUs (AMD EPYC, Intel Xeon).", "levels of the glass in our DFT code, once with HSE06 and twice with dielectric-dependent PBE0, 6 runs (99 atoms): 371 to 793 s each on 16 vCPUs (AMD EPYC, Intel Xeon).", "melt and quench of the film with PET-MAD, 16 runs (153 atoms): 933 to 1,965 s each on 4 vCPUs (AMD EPYC, Intel Xeon).", "relaxation of the sheet on the film with PET-MAD and D3, 16 runs (189 atoms): 370 to 1,001 s each on 4 vCPUs (AMD EPYC, Intel Xeon).", "r²SCAN+rVV10 relaxation of the stack in our DFT code, 16 runs (189 atoms): 131 to 478 s each on 16 vCPUs (AMD EPYC, Intel Xeon)."]}